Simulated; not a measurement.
{"formula": "C31H24N9O", "space_group": "P1", "property": "electric field gradients and quadrupole couplings", "method": {"name": "r²SCAN+rVV10", "program": "dft", "known_error": "In our tests on 74 crystals, none a known magnet or with a U, 83 quadrupole couplings lay typically 10% from the measured ones, but small ones can be far off, and in four salts with nearly degenerate d orbitals Fe's Mössbauer splittings were mostly 1.6 to 3 times too large."}, "notes": ["The gradients are for atoms at rest. Vzz is the tensor's principal value of largest size. A coupling is the size of eQVzz/h, for the isotope's tabulated quadrupole moment Q (Stone, IAEA, INDC(NDS)-0833, 2021). A site's number counts its element's sites in the structure's order.", "The gradients are those of the magnetic state, whose order, uneven filling of the orbitals or slight distortion can give a site a gradient or an asymmetry that the structure's symmetry forbids. Where it makes a site's atoms differ, the largest is given. An NQR line leaves out the hyperfine field of that order, which would split it.", "Our tests had no ²H, and no ¹⁴N in a molecule. Where water or a CH₃, NH₃ or NH₄ group turns, a measured coupling is an average, and can be far smaller.", "The remaining notes are on the crystal's structure and ground state.", "r²SCAN+rVV10 can choose the wrong magnetic order, or give one to a crystal that really has none."], "caution": "Some of these results are doubtful; see the notes after them.", "values": {"sites": {"C1": {"Vzz_1e21_V_per_m2": 3.15, "asymmetry": 0.39}, "C2": {"Vzz_1e21_V_per_m2": 3.27, "asymmetry": 0.3}, "C3": {"Vzz_1e21_V_per_m2": 2.88, "asymmetry": 0.4}, "C4": {"Vzz_1e21_V_per_m2": 3.09, "asymmetry": 0.38}, "C5": {"Vzz_1e21_V_per_m2": 3.18, "asymmetry": 0.31}, "C6": {"Vzz_1e21_V_per_m2": 3.06, "asymmetry": 0.38}, "C7": {"Vzz_1e21_V_per_m2": -3.4, "asymmetry": 0.1}, "C8": {"Vzz_1e21_V_per_m2": 1.42, "asymmetry": 0.24}, "C9": {"Vzz_1e21_V_per_m2": -3.4, "asymmetry": 0.07}, "C10": {"Vzz_1e21_V_per_m2": -3.34, "asymmetry": 0.08}, "C11": {"Vzz_1e21_V_per_m2": -3.37, "asymmetry": 0.09}, "C12": {"Vzz_1e21_V_per_m2": 1.6, "asymmetry": 0.64}, "C13": {"Vzz_1e21_V_per_m2": 3.2, "asymmetry": 0.35}, "C14": {"Vzz_1e21_V_per_m2": 3.01, "asymmetry": 0.37}, "C15": {"Vzz_1e21_V_per_m2": 3.14, "asymmetry": 0.37}, "C16": {"Vzz_1e21_V_per_m2": 2.82, "asymmetry": 0.39}, "C17": {"Vzz_1e21_V_per_m2": 3.13, "asymmetry": 0.37}, "C18": {"Vzz_1e21_V_per_m2": 3.15, "asymmetry": 0.33}, "C19": {"Vzz_1e21_V_per_m2": 1.45, "asymmetry": 0.36}, "C20": {"Vzz_1e21_V_per_m2": -3.34, "asymmetry": 0.04}, "C21": {"Vzz_1e21_V_per_m2": -3.31, "asymmetry": 0.06}, "C22": {"Vzz_1e21_V_per_m2": 3.96, "asymmetry": 0.18}, "C23": {"Vzz_1e21_V_per_m2": 4.17, "asymmetry": 0.14}, "C24": {"Vzz_1e21_V_per_m2": 3.64, "asymmetry": 0.43}, "C25": {"Vzz_1e21_V_per_m2": 4.17, "asymmetry": 0.17}, "C26": {"Vzz_1e21_V_per_m2": 1.1, "asymmetry": 0.16}, "C27": {"Vzz_1e21_V_per_m2": 3.84, "asymmetry": 0.39}, "C28": {"Vzz_1e21_V_per_m2": -3.35, "asymmetry": 0.07}, "C29": {"Vzz_1e21_V_per_m2": -3.32, "asymmetry": 0.07}, "C30": {"Vzz_1e21_V_per_m2": 1.52, "asymmetry": 0.37}, "C31": {"Vzz_1e21_V_per_m2": 3.95, "asymmetry": 0.05}, "H1": {"Vzz_1e21_V_per_m2": 2.79, "asymmetry": 0.07, "isotope": "2H", "quadrupole_coupling_size_MHz": 0.193, "highest_NQR_line_MHz": 0.148}, "H2": {"Vzz_1e21_V_per_m2": 2.8, "asymmetry": 0.08, "isotope": "2H", "quadrupole_coupling_size_MHz": 0.193, "highest_NQR_line_MHz": 0.149}, "H3": {"Vzz_1e21_V_per_m2": 2.71, "asymmetry": 0.08, "isotope": "2H", "quadrupole_coupling_size_MHz": 0.187, "highest_NQR_line_MHz": 0.144}, "H4": {"Vzz_1e21_V_per_m2": 2.84, "asymmetry": 0.06, "isotope": "2H", "quadrupole_coupling_size_MHz": 0.196, "highest_NQR_line_MHz": 0.15}, "H5": {"Vzz_1e21_V_per_m2": 2.85, "asymmetry": 0.06, "isotope": "2H", "quadrupole_coupling_size_MHz": 0.197, "highest_NQR_line_MHz": 0.151}, "H6": {"Vzz_1e21_V_per_m2": 2.81, "asymmetry": 0.05, "isotope": "2H", "quadrupole_coupling_size_MHz": 0.194, "highest_NQR_line_MHz": 0.148}, "H7": {"Vzz_1e21_V_per_m2": 2.81, "asymmetry": 0.06, "isotope": "2H", "quadrupole_coupling_size_MHz": 0.194, "highest_NQR_line_MHz": 0.149}, "H8": {"Vzz_1e21_V_per_m2": 2.84, "asymmetry": 0.06, "isotope": "2H", "quadrupole_coupling_size_MHz": 0.196, "highest_NQR_line_MHz": 0.15}, "H9": {"Vzz_1e21_V_per_m2": 2.85, "asymmetry": 0.06, "isotope": "2H", "quadrupole_coupling_size_MHz": 0.197, "highest_NQR_line_MHz": 0.151}, "H10": {"Vzz_1e21_V_per_m2": 2.64, "asymmetry": 0.08, "isotope": "2H", "quadrupole_coupling_size_MHz": 0.183, "highest_NQR_line_MHz": 0.141}, "H11": {"Vzz_1e21_V_per_m2": 2.67, "asymmetry": 0.08, "isotope": "2H", "quadrupole_coupling_size_MHz": 0.184, "highest_NQR_line_MHz": 0.142}, "H12": {"Vzz_1e21_V_per_m2": 2.8, "asymmetry": 0.05, "isotope": "2H", "quadrupole_coupling_size_MHz": 0.193, "highest_NQR_line_MHz": 0.147}, "H13": {"Vzz_1e21_V_per_m2": 2.65, "asymmetry": 0.08, "isotope": "2H", "quadrupole_coupling_size_MHz": 0.183, "highest_NQR_line_MHz": 0.141}, "H14": {"Vzz_1e21_V_per_m2": 2.72, "asymmetry": 0.07, "isotope": "2H", "quadrupole_coupling_size_MHz": 0.188, "highest_NQR_line_MHz": 0.144}, "H15": {"Vzz_1e21_V_per_m2": 2.74, "asymmetry": 0.04, "isotope": "2H", "quadrupole_coupling_size_MHz": 0.189, "highest_NQR_line_MHz": 0.143}, "H16": {"Vzz_1e21_V_per_m2": 2.8, "asymmetry": 0.04, "isotope": "2H", "quadrupole_coupling_size_MHz": 0.194, "highest_NQR_line_MHz": 0.147}, "H17": {"Vzz_1e21_V_per_m2": 2.69, "asymmetry": 0.07, "isotope": "2H", "quadrupole_coupling_size_MHz": 0.186, "highest_NQR_line_MHz": 0.143}, "H18": {"Vzz_1e21_V_per_m2": 2.71, "asymmetry": 0.08, "isotope": "2H", "quadrupole_coupling_size_MHz": 0.187, "highest_NQR_line_MHz": 0.144}, "H19": {"Vzz_1e21_V_per_m2": 2.63, "asymmetry": 0.09, "isotope": "2H", "quadrupole_coupling_size_MHz": 0.182, "highest_NQR_line_MHz": 0.14}, "H20": {"Vzz_1e21_V_per_m2": 2.66, "asymmetry": 0.1, "isotope": "2H", "quadrupole_coupling_size_MHz": 0.184, "highest_NQR_line_MHz": 0.142}, "H21": {"Vzz_1e21_V_per_m2": 2.63, "asymmetry": 0.05, "isotope": "2H", "quadrupole_coupling_size_MHz": 0.182, "highest_NQR_line_MHz": 0.139}, "H22": {"Vzz_1e21_V_per_m2": 2.87, "asymmetry": 0.03, "isotope": "2H", "quadrupole_coupling_size_MHz": 0.198, "highest_NQR_line_MHz": 0.15}, "H23": {"Vzz_1e21_V_per_m2": 2.63, "asymmetry": 0.04, "isotope": "2H", "quadrupole_coupling_size_MHz": 0.182, "highest_NQR_line_MHz": 0.138}, "H24": {"Vzz_1e21_V_per_m2": 2.78, "asymmetry": 0.06, "isotope": "2H", "quadrupole_coupling_size_MHz": 0.192, "highest_NQR_line_MHz": 0.147}, "O": {"Vzz_1e21_V_per_m2": -18.9, "asymmetry": 0.86, "isotope": "17O", "quadrupole_coupling_size_MHz": 11.7, "highest_NQR_line_MHz": 3.17}, "N1": {"Vzz_1e21_V_per_m2": -7.62, "asymmetry": 0.3, "Vzz_axis": "towards a neighbouring C", "isotope": "14N", "quadrupole_coupling_size_MHz": 3.76, "highest_NQR_line_MHz": 3.1}, "N2": {"Vzz_1e21_V_per_m2": -7.65, "asymmetry": 0.36, "Vzz_axis": "towards a neighbouring C", "isotope": "14N", "quadrupole_coupling_size_MHz": 3.78, "highest_NQR_line_MHz": 3.18}, "N3": {"Vzz_1e21_V_per_m2": -7.65, "asymmetry": 0.35, "Vzz_axis": "along b (towards a neighbouring C)", "isotope": "14N", "quadrupole_coupling_size_MHz": 3.78, "highest_NQR_line_MHz": 3.17}, "N4": {"Vzz_1e21_V_per_m2": -7.72, "asymmetry": 0.28, "Vzz_axis": "towards a neighbouring C", "isotope": "14N", "quadrupole_coupling_size_MHz": 3.82, "highest_NQR_line_MHz": 3.13}, "N5": {"Vzz_1e21_V_per_m2": -7.79, "asymmetry": 0.26, "Vzz_axis": "along b (towards a neighbouring C)", "isotope": "14N", "quadrupole_coupling_size_MHz": 3.85, "highest_NQR_line_MHz": 3.14}, "N6": {"Vzz_1e21_V_per_m2": -7.72, "asymmetry": 0.3, "Vzz_axis": "towards a neighbouring C", "isotope": "14N", "quadrupole_coupling_size_MHz": 3.82, "highest_NQR_line_MHz": 3.14}, "N7": {"Vzz_1e21_V_per_m2": 0.45, "asymmetry": 0.9, "Vzz_axis": "at 30° to its shortest bond (to C)", "isotope": "14N", "quadrupole_coupling_size_MHz": 0.22, "highest_NQR_line_MHz": 0.214}, "N8": {"Vzz_1e21_V_per_m2": -7.83, "asymmetry": 0.33, "Vzz_axis": "towards a neighbouring C", "isotope": "14N", "quadrupole_coupling_size_MHz": 3.87, "highest_NQR_line_MHz": 3.22}, "N9": {"Vzz_1e21_V_per_m2": -7.95, "asymmetry": 0.3, "Vzz_axis": "along b (towards a neighbouring C)", "isotope": "14N", "quadrupole_coupling_size_MHz": 3.93, "highest_NQR_line_MHz": 3.25}}}, "structure": {"cell": {"a": 6.846, "b": 7.716, "c": 13.718, "alpha": 105.57, "beta": 92.49, "gamma": 106.64}, "sites": [["C", "1a", 0, 0, 0], ["C", "1a", 0.0031, 0.8164, 0.0011], ["C", "1a", 0.0645, 0.1493, 0.0861], ["C", "1a", 0.0779, 0.7939, 0.0941], ["C", "1a", 0.1391, 0.1267, 0.1791], ["C", "1a", 0.1449, 0.9439, 0.1797], ["C", "1a", 0.184, 0.4581, 0.271], ["C", "1a", 0.2017, 0.2798, 0.2688], ["C", "1a", 0.2286, 0.5908, 0.6274], ["C", "1a", 0.2851, 0.2614, 0.3598], ["C", "1a", 0.2903, 0.3816, 0.7185], ["C", "1a", 0.2904, 0.5648, 0.7203], ["C", "1a", 0.3542, 0.7169, 0.8112], ["C", "1a", 0.353, 0.9013, 0.8116], ["C", "1a", 0.4194, 0.0496, 0.8982], ["C", "1a", 0.4255, 0.6913, 0.9037], ["C", "1a", 0.4924, 0.8397, 0.9905], ["C", "1a", 0.4922, 0.0245, 0.9909], ["C", "1a", 0.56, 0.178, 0.0804], ["C", "1a", 0.5642, 0.3615, 0.08], ["C", "1a", 0.6309, 0.1556, 0.173], ["C", "1a", 0.6239, 0.8819, 0.4122], ["C", "1a", 0.6914, 0.9872, 0.6019], ["C", "1a", 0.6627, 0.7541, 0.315], ["C", "1a", 0.7251, 0.6842, 0.5036], ["C", "1a", 0.7252, 0.1959, 0.6185], ["C", "1a", 0.7602, 0.5657, 0.4031], ["C", "1a", 0.8653, 0.6818, 0.8191], ["C", "1a", 0.9312, 0.4776, 0.9109], ["C", "1a", 0.9361, 0.6623, 0.9124], ["C", "1a", 0.9784, 0.9827, 0.5006], ["H", "1a", -0.0052, 0.122, 0.4925], ["H", "1a", 0.0325, 0.901, 0.4364], ["H", "1a", 0.0664, 0.9949, 0.5715], ["H", "1a", 0.0605, 0.2874, 0.0835], ["H", "1a", 0.0813, 0.6557, 0.0968], ["H", "1a", 0.2022, 0.9231, 0.2492], ["H", "1a", 0.2967, 0.9249, 0.7429], ["H", "1a", 0.4271, 0.5523, 0.9057], ["H", "1a", 0.4159, 0.1882, 0.8965], ["H", "1a", 0.4651, 0.8276, 0.4259], ["H", "1a", 0.5288, 0.9113, 0.5979], ["H", "1a", 0.5469, 0.8157, 0.0595], ["H", "1a", 0.5666, 0.6304, 0.5176], ["H", "1a", 0.5545, 0.7471, 0.2524], ["H", "1a", 0.6394, 0.2245, 0.559], ["H", "1a", 0.6671, 0.2477, 0.6898], ["H", "1a", 0.6545, 1.0254, 0.4072], ["H", "1a", 0.7232, 0.4196, 0.4049], ["H", "1a", 0.7767, 0.9622, 0.6631], ["H", "1a", 0.8289, 0.687, 0.5667], ["H", "1a", 0.8183, 0.8096, 0.2963], ["H", "1a", 0.8872, 0.2765, 0.627], ["H", "1a", 0.9202, 0.6112, 0.3893], ["H", "1a", 0.9452, 0.0216, 0.9303], ["O", "1a", 0.6278, 0.5669, 0.3207], ["N", "1a", 0.1645, 0.6028, 0.2714], ["N", "1a", 0.1818, 0.6156, 0.551], ["N", "1a", 0.2893, 0.231, 0.7186], ["N", "1a", 0.3531, 0.2426, 0.4339], ["N", "1a", 0.5657, 0.51, 0.0757], ["N", "1a", 0.6886, 0.133, 0.248], ["N", "1a", 0.7573, 0.8866, 0.5039], ["N", "1a", 0.8073, 0.6958, 0.7417], ["N", "1a", 0.9256, 0.3246, 0.9082]], "relaxed_in": "r²SCAN+rVV10", "starting_structure": "a measured one from the Crystallography Open Database"}, "ground_state": {"method": "r²SCAN+rVV10", "program": "dft", "energy_above_hull_meV_per_atom": 322, "magnetic_order": "ferromagnetic", "kind_of_order_is_decided_in_this_method": false}, "notes_on_the_results": {"notes": ["By Löwdin's projections, N5's p orbital along the axis of Vzz holds 1.49 electrons, and the two across it 1.11 each on average; N8's p orbital along the axis of Vzz holds 1.49 electrons, and the two across it 1.11 each on average; N9's p orbital along the axis of Vzz holds 1.49 electrons, and the two across it 1.11 each on average. These counts move charge from anions to cations, so they compare only between sites with like neighbours, and to about 0.03 electron. In our tests such counts followed large changes of a gradient, but not always those of about 10%.", "Where the asymmetry is near 1, Vzz's sign and axis say little.", "The remaining notes are on the crystal's structure and ground state.", "The magnetic order is undecided, since no order with opposed spins was tried.", "In r²SCAN+rVV10, a gap as narrow as this crystal's is often half the real one, or less."]}, "run_times": {"this_property": ["r²SCAN+rVV10 single point with electric field gradients (65 atoms, 72 k-points, spin-polarised): 3.9 min on 16 vCPUs (Intel Xeon).", "r²SCAN+rVV10 single point (65 atoms, 72 k-points, spin-polarised): 5.0 min on 16 vCPUs (Intel Xeon).", "Together these used 2.4 vCPU-hours."]}}